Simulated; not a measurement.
{"formula": "HfFeAs", "space_group": "P4/nmm", "property": "magnetic ground state among collinear orders", "method": {"name": "r²SCAN", "program": "dft", "known_error": "On metals of V to Ni other than oxides and halides in our tests, it told rightly whether a magnet has a net moment or is an antiferromagnet in 82 of 96, made strong magnets' net moments 14% too large on average, and gave moments to 13 of 22 that have no magnetic order. Its competing phases and elements may have used any of our builds. Put on one zero, their energies agreed within 0.13 meV per atom in nine of ten, but about one magnetic run in fifty ended in another state."}, "notes": ["The moments are spins alone, and a site's is that within a sphere whose radius is about 0.4 of its atom's shortest bond.", "The values with spin–orbit coupling rest on a further run, with no atom moved and the spins started along c. All the others leave it out.", "r²SCAN puts the magnetic metals Cr, Fe and Co too low in energy beside many of their compounds, so one that has been made can seem unstable, most of all where that element is among its competing phases.", "Plain r²SCAN's moments in the antiferromagnetic metals that we tested were about right where the measured ones are large, but 1 to 2 μB too high where those are about 2 μB or less. Plain r²SCAN also gives moments, small or large, to many metals that have no magnetic order.", "In square sheets of Fe in tetrahedra, r²SCAN gives moments that are too large, and often a gap. Real crystals with such sheets are mostly metals, with smaller moments or, as in FeSe and LiFeAs, no magnetic order."], "caution": "Some of these results are doubtful; see the notes after them.", "values": {"magnetic_order": "antiferromagnetic", "kind_of_order_is_decided_in_this_method": true, "net_moment_μB_per_formula_unit": 0.0, "site_moments_μB": {"Hf": [0.09, -0.09], "Fe": [2.7, -2.7]}, "with_spin_orbit": {"sizes_of_spin_moments_μB": {"Fe": 2.7}}, "without_it_on_the_same_k_points": {"sizes_of_spin_moments_μB": {"Fe": 2.7}}, "list_of_orders": [{"order": "the ground state's order (spins opposed in none of the Fe–Fe pairs at 2.60 Å, none at 3.68 Å and all at 6.99 Å)", "energy_meV_per_magnetic_atom": -25}, {"order": "spins opposed in none of the Fe–Fe pairs at 2.60 Å, none at 3.68 Å and half at 6.99 Å", "energy_meV_per_magnetic_atom": -13.2}, {"order": "parallel spins", "energy_meV_per_magnetic_atom": 0}, {"order": "spins opposed in 1/4 of the Fe–Fe pairs at 2.60 Å, half at 3.68 Å and none at 6.99 Å", "energy_meV_per_magnetic_atom": 127}, {"order": "spins opposed in all of the Fe–Fe pairs at 2.60 Å, none at 3.68 Å and none at 6.99 Å", "energy_meV_per_magnetic_atom": 406}]}, "structure": {"origin_choice": 2, "cell": {"a": 3.68, "c": 6.962}, "sites": [["Hf", "2c", 0.25, 0.25, 0.3583], ["Fe", "2a", 0.75, 0.25, 0], ["As", "2c", 0.25, 0.25, 0.7537]], "relaxed_in": "r²SCAN", "starting_structure": "a calculated one from the Alexandria database"}, "ground_state": {"method": "r²SCAN", "program": "dft", "energy_above_hull_meV_per_atom": 86}, "notes_on_the_results": {"notes": ["By their coarse meshes of k-points, the list's energies can be several meV off.", "Spins are parallel out to 5.82 Å, and opposed in all of the Fe–Fe pairs at 6.96 Å and in none at 7.36 Å. The spins form alternating (001) layers, 7.0 Å apart.", "This is the lowest state found from 16 collinear starts. The list's distances and energies, per Fe, are from rougher runs with fewer k-points, on the structure relaxed from parallel spins. With the two compared states relaxed and with the full k-points, this state lies 25 meV per Fe below parallel spins. The list leaves out further states, from +217 up."]}}